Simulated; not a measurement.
{"formula": "BaPd2As2", "space_group": "I4/mmm", "property": "sound speeds, the Debye temperature, and rough estimates of the thermal conductivity", "method": {"name": "Christoffel's equation for sound, starting from the crystal as relaxed in revPBE+D3", "program": "dft", "run_in": "revPBE+D3", "by_quantity": ["Debye temperature, longitudinal speed of sound, transverse speed of sound: revPBE+D3, from the elastic constants"], "in_general": "The elastic constants, from strained cells in the ground state's own method, give the speeds and the Debye temperature. Cahill's model gives the conductivity of a glass, and Slack's formula a rough one for the crystal, with no scattering calculated and the anharmonicity guessed from Poisson's ratio. In our test on 51 measured crystals, with r²SCAN's elastic constants, Slack's was typically off by a factor of 2.6, either way. The ground state's own program gives the stresses. Our own scripts fit the elastic constants to them, and apply the published formulas."}, "caution": "Some of these results are doubtful; see the notes after them.", "structure": {"cell": {"a": 4.438, "c": 10.295}, "sites": [["Ba", "2a", 0, 0, 0], ["Pd", "4d", 0, 0.5, 0.25], ["As", "4e", 0, 0, 0.3741]], "relaxed_in": "revPBE+D3", "starting_structure": "a calculated one from the Materials Project"}, "values": {"longitudinal_sound_speed_of_a_polycrystal_in_km/s": 4.16, "shear_sound_speed_of_a_polycrystal_in_km/s": 2.23, "Debye_mean_of_the_sound_speeds_in_km/s": 2.48, "highest_sound_speed_in_any_direction_in_km/s": 4.33, "lowest_sound_speed_in_any_direction_in_km/s": 1.89, "acoustic_impedance_of_a_polycrystal_in_MRayl": 34.1, "Debye_temperature_from_the_elastic_constants_in_K": 271, "least_lattice_thermal_conductivity_at_300_K_by_Cahill's_model_in_W/(m_K)": 0.61, "lattice_thermal_conductivity_at_300_K_by_Slack's_formula_in_W/(m_K)": null}, "notes_on_the_results": {"notes": ["Sound, from the elastic constants by the DFT code's revPBE+D3: in a polycrystal 4.16 km/s lengthwise and 2.23 in shear, from a bulk modulus of 87.2 GPa, a shear modulus of 40.8 GPa and a density of 8.19 g/cm³. Its acoustic impedance is 34.1 MRayl.", "The three waves' speeds in km/s are 4.24, 2.45 and 2.02 along a; 3.88, 2.45 and 2.45 along c. Over all directions they range from 1.89 to 4.33.", "Debye temperature: 271 K, from a mean speed of 2.48 km/s, which is over the single crystal's directions and weights the slowest waves most.", "Cahill's model gives 0.61 W/(m K) at 300 K for the conductivity that its lattice would have as a glass, which is roughly the least that it could have.", "In revPBE+D3 it is a metal, whose electrons carry and scatter heat, so Slack's estimate is left out.", "A strain moves atoms by up to 0.07 Å, so a constant may depend on the strain's size."]}, "run_times": {"this_calculation": ["revPBE+D3 relaxation in a fixed cell for the elastic constants, 5 runs (5 atoms, 15×15×15 k-mesh): from 12 s (3 steps) to 1.7 min (9 steps) on 16 vCPUs (AMD EPYC), summing to 3.7 min.", "revPBE+D3 single point for the elastic constants (5 atoms, 15×15×15 k-mesh): 26 s on 4 vCPUs (Intel Xeon).", "Together these used 60 vCPU-minutes."]}}